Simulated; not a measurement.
{"formula": "La2TiTaN5", "space_group": "Cmc2_1", "property": "orbital make-up of the electronic states", "method": {"name": "r²SCAN, with Löwdin's projections of the states", "program": "our DFT code", "known_error": "In our tests on 61 crystals, our DFT code and VASP agreed within 0.05 eV on a centre and 1 point on a share nine times in ten, but another choice of orbitals often changes a share by 10 to 60% of itself, and typically moves a centre by 0.1 eV, or by 0.3 for an early metal's d and 0.7 for a metal's p."}, "notes": ["Our DFT code projects the states on free atoms' orbitals, made orthogonal by Löwdin's method, and our own script averages over energy, so counts and shares are approximate.", "A shell's centre is the mean energy of the middle 80% of its filled states, over all its element's atoms, and its marks are the means around their 10% and 90% points. Its count includes its share of the bonds, so a formally empty shell has one too.", "What a shell has below the lowest energy that is counted, as in the 2s bands of N, O and F, is left out, so its count can be short.", "Energies are from the valence-band top, and states are counted down to −12 eV. A shell may have gaps between its marks, so its centre is a mean and needn't be a level. Weight in a distant band can pull a mark far out, and the centre too.", "The shares of the highest filled and the lowest empty state are means over any states that are degenerate with them. Those within 0.3 eV can differ, since a flatter band nearby can outweigh that state.", "The rest of the states lies in shells that aren't named, such as most elements' outer s, or in no orbital, as between the atoms. Most metals' empty p shells aren't projected on, so their neighbours' counts and shares take in part of that weight.", "The d shell of La is wide enough to take in part of the neighbours' states, so its weight in the filled states can be too high.", "The f shell of La is empty in the free atom, so its count is mixed in from other states, and its weight in the filled states depends much on the projection.", "r²SCAN puts the empty f levels of La too low, so their share of the lowest empty states can be too high.", "These states are calculated without spin–orbit coupling, which would split Ta 5d."], "values": {"filled_shells": {"La 5d": {"electrons_per_atom": 1.4, "centre_eV": -2.62, "lower_mark_eV": -4.5, "upper_mark_eV": -1.0}, "La 4f": {"electrons_per_atom": 0.2, "centre_eV": -1.67, "lower_mark_eV": -3.7, "upper_mark_eV": -0.6}, "Ti 3d": {"electrons_per_atom": 2.2, "centre_eV": -2.74, "lower_mark_eV": -4.3, "upper_mark_eV": -1.2}, "Ta 5d": {"electrons_per_atom": 2.7, "centre_eV": -3.42, "lower_mark_eV": -4.5, "upper_mark_eV": -1.6}, "N 2p": {"electrons_per_atom": 4.0, "centre_eV": -2.39, "lower_mark_eV": -4.2, "upper_mark_eV": -0.8}}, "shares_within_0.3_eV_of_the_valence_band_top_percent": {"N 2p": 81, "La 5d": 7, "La 4f": 3, "Ti 3d": 3, "Ta 5d": 1, "the rest": 4}, "shares_within_0.3_eV_of_the_conduction_band_bottom_percent": {"La 5d": 43, "Ta 5d": 29, "N 2p": 15, "La 4f": 4, "Ti 3d": 3, "the rest": 7}, "shares_of_the_highest_filled_state_percent": {"N 2p": 82, "La 5d": 9, "Ti 3d": 2, "La 4f": 2, "Ta 5d": 1, "the rest": 4}, "shares_of_the_lowest_empty_state_percent": {"La 5d": 47, "Ta 5d": 29, "N 2p": 12, "La 4f": 3, "Ti 3d": 2, "the rest": 7}}, "structure": {"cell": {"a": 3.357, "b": 13.645, "c": 10.83}, "sites": [["La", "4a", 0, 0.1041, 0], ["La", "4a", 0, 0.1402, 0.3864], ["Ti", "4a", 0, 0.4631, 0.2281], ["Ta", "4a", 0, 0.2187, 0.6703], ["N", "4a", 0, 0.0551, 0.6431], ["N", "4a", 0, 0.2783, 0.0364], ["N", "4a", 0, 0.3141, 0.2847], ["N", "4a", 0, 0.362, 0.6852], ["N", "4a", 0, 0.496, 0.8928]], "relaxed_in": "r²SCAN", "starting_structure": "a calculated one from the Alexandria database"}, "ground_state": {"method": "r²SCAN", "program": "our DFT code", "energy_above_hull_meV_per_atom": 47, "magnetic_order": "none"}, "notes_on_the_results": {"notes": ["The remaining notes are on the crystal's structure and ground state.", "At its size, the gap in r²SCAN is typically 20 to 40% too narrow, by our tests, and can be under half the real one."]}, "run_times": {"this_property": ["Our DFT code, r²SCAN single point with density of states (18 atoms, 243 k-points, 1,445-point k-mesh for the density of states): 77 s on 16 vCPUs (AMD EPYC)."]}}